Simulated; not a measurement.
{"step": "HCHO* → CH2* + O*", "face": "η₂-CuAl(001)", "about": "Part of a network of reactions for the thermal atomic layer deposition of CuAl on itself. The slab was cut from the crystal at rev-vdW-DF2's lattice (a = 12.064, b = 4.085, c = 6.914 Å), and is 11.3 Å thick, with its lowest 70% of atoms held and Al and Cu outermost. That cell is monoclinic, with β = 124.9°. In rev-vdW-DF2 it had the lowest surface energy of 43 endings of 6 low-index faces that aren't polar, each in its smallest cell, at chemical potentials midway between those of the film's equilibria with its two neighbouring solids. In rev-vdW-DF2's tests of this slab with Cl, CO and an adatom, a finer k-mesh than the energies' moved an energy of adsorption by up to 0.02 eV (1.6%), a wider cell (where the site was the same) by 0.01 eV (1.1%), and more held layers by 0.05 eV (3.6%), where the percentages are of those energies' mean size. The film is taken to be this form of the crystal, though it may grow in another, or be amorphous.", "method": "Plane-wave PAW DFT in our DFT code. rev-vdW-DF2 made the structures and vibrations, from starts that learned potentials proposed, and r²SCAN+rVV10, optB88-vdW and RPBE are single points on those structures. optB88-vdW is close kin to rev-vdW-DF2, so their agreement shows little, and RPBE has no dispersion, so it binds large fragments too weakly. A star marks what is adsorbed. Each fragment is alone in its cell on a clean face, where a film that grows is crowded and rough. Energies are electronic, with no zero-point energy unless they say so. The slab is Al60Cu55, with its lowest 80 atoms held, in a cell of 1.23 nm² by 27.5 Å, with a dipole correction. Its k-mesh is 2×2 shifted for structures and 3×3 shifted for energies, which are extrapolated from a Gaussian smearing of 0.2 eV. Each energy had a search for lower electronic states. rev-vdW-DF2's also tested for a magnet, and the other methods have spin only where it found one. Wavenumbers are with the slab held still, so by the reduced mass the stretch of a bond to one of its atoms is too low, by up to about half where that atom is much the lighter. Reactants and products are each at their lowest found, and apart, from runs that aren't among those timed here. Free molecules and solids were relaxed in rev-vdW-DF2 too, in cells and meshes of their own, and each method has one cutoff for them and the slab. Atoms count as bonded within 1.22 times the sum of their covalent radii plus 0.1 Å, and hollows of different stacking aren't told apart.", "search": "The learned potential PET-MAD began 18 scans and 40 guesses with the bonds half made, and refined the lowest, which it also tried at 24 other places. Another learned potential climbed from 32 copies of the lowest tops. DFT tried 1 of the lowest paths, and a lower one may exist. Moves between sites and conformers are taken to be faster than the step. One calculator jumped between all these structures, which is the likely cause of any warning on its trajectory's energy.", "known_errors": ["Against 15 barriers of small molecules on Ru, Rh, Ir and NiAl, derived from measurements (three are those of functionals that match molecular beams, one of them RPBE), the mean absolute error was 0.41 eV (46% of the mean size) in rev-vdW-DF2, 0.50 (55%) in r²SCAN+rVV10, 0.35 (39%) in optB88-vdW and 0.16 (18%) in RPBE. On average rev-vdW-DF2 put the 7 from the gas 0.56 eV (77%) too low, the 5 splittings on the surface 0.29 eV (31%) too low and the 3 recombinations 0.28 eV (22%) too high. In rev-vdW-DF2, 29 differences between them of over 0.2 eV (0.87 on average) were 58% off, and 86% had the right sign. So rev-vdW-DF2 missed our pass mark (0.2 eV and 25%, with differences under 50% off and 85% right in sign). RPBE met it. Trends between faces are barely tested. No measured case had a halogen, a precursor or a large ligand, or was on Mo or a silicide.", "A random 162 steps were searched again on PET-MAD alone, about three times as hard and from another seed. In rev-vdW-DF2 its top was over 0.1 eV lower (about 14% of a typical barrier) in 24, and that much higher in 11. Only 10 of the lower ones were converged saddles that lead to the products, and those were at most 0.5 eV lower.", "As a test of the program alone, VASP made r²SCAN+rVV10 single points on the same structures for 1099 steps of smaller fragments without spin. Its barriers differed from our DFT code's by a mean 0.004 eV (0.6% of their mean size), and by at most 0.03."], "outcome": "The top is a saddle that was converged on DFT's forces, with a negative curvature along its mode. DFT relaxations from its two sides gave the structures before and after it. Those could stop at 0.05 eV/Å, so either may be a shelf and no true minimum.", "top_above_the_reactants_eV": {"rev-vdW-DF2": 0.96, "r²SCAN+rVV10": 0.98, "optB88-vdW": 0.86, "RPBE": 1.03, "range": "0.17 eV, 18% of their mean size (0.12 eV without RPBE)"}, "top_above_the_free_molecule_eV": {"rev-vdW-DF2": -1.22, "r²SCAN+rVV10": -1.25, "optB88-vdW": -1.46, "RPBE": -0.56, "range": "0.90 eV, 80% of their mean size (0.24 eV without RPBE)", "signs": "agree"}, "reaction_energy_eV": {"rev-vdW-DF2": -0.76, "r²SCAN+rVV10": -0.66, "optB88-vdW": -0.91, "RPBE": -0.71, "range": "0.25 eV, 33% of their mean size (0.25 eV without RPBE)", "signs": "agree"}, "rates": {"about": "By transition-state theory, at kT/h over the highest in free energy of the top and the two sides, with no tunnelling, diffusion or count of equivalent paths. Where two fragments meet, a constant is per site, and is to be multiplied by both coverages. The adsorbate's atoms vibrate harmonically on a rigid slab, with imaginary modes and those under 50 cm⁻¹ raised to that, which understates the entropy of what is loosely bound.", "°C": [200, 300, 400], "forward": {"rev-vdW-DF2_zero_point_change_to_the_top_eV": -0.1, "rev-vdW-DF2_prefactor_over_the_top_at_300_°C_per_s": "8.7e+12", "log10_rate_constant_per_s": {"rev-vdW-DF2": [3.6, 5.3, 6.5], "r²SCAN+rVV10": [3.4, 5.1, 6.4], "optB88-vdW": [4.8, 6.3, 7.3], "RPBE": [2.9, 4.7, 6.0], "range": [1.9, 1.6, 1.3], "range_without_RPBE": [1.4, 1.2, 0.9]}}, "backward": {"rev-vdW-DF2_zero_point_change_to_the_top_eV": -0.04, "rev-vdW-DF2_prefactor_over_the_top_at_300_°C_per_s": "1.3e+13", "log10_rate_constant_per_s": {"rev-vdW-DF2": [-4.9, -1.7, 0.5], "r²SCAN+rVV10": [-4.0, -1.0, 1.1], "optB88-vdW": [-5.4, -2.1, 0.2], "RPBE": [-5.1, -1.9, 0.4], "range": [1.4, 1.1, 0.9], "range_without_RPBE": [1.4, 1.1, 0.9]}}, "from_the_gas": {"about": "Of an ideal gas that is trapped at every collision, and then either leaves or takes this step, on 15 sites a nm².", "collisions_per_site_and_s_at_10_Pa": [15000.0, 13000.0, 12000.0], "log10_chance_per_collision": {"rev-vdW-DF2": [0.0, 0.0, 0.0], "r²SCAN+rVV10": [0.0, 0.0, 0.0], "optB88-vdW": [0.0, 0.0, 0.0], "RPBE": [0.0, 0.0, -0.1], "range": [0.0, 0.0, 0.1], "range_without_RPBE": [0.0, 0.0, 0.0]}}}, "in_rev-vdW-DF2": {"apart": {"HCHO*": "C to 1 Al; O to 1 Al", "CH2*": "C to 2 Al", "O*": "O to 2 Al"}, "along_the_path": {"before": {"eV_against_the_top_on_the_structures_mesh": -0.92, "parting_C1–O4_Å": 1.49, "bonded": "C to 1 Al; O to 2 Al"}, "top": {"eV_against_the_top_on_the_structures_mesh": 0.0, "parting_C1–O4_Å": 2.33, "bonded": "C to 1 Al; O to 2 Al"}, "after": {"eV_against_the_top_on_the_structures_mesh": -1.38, "parting_C1–O4_Å": 3.02, "bonded": "C to 2 Al; O to 2 Al"}}, "at_the_top": {"bonds_to_the_slab_Å": {"C1–Al(s)": [1.95], "O4–Al(s)": [1.8, 1.81]}, "own_bonds_Å": {"C1–H2": 1.1, "C1–H3": 1.1}, "bader_charge_e": -2.13, "bader_charges_e": {"C1": -0.67, "H2": 0.02, "H3": 0.04, "O4": -1.52}, "work_function_eV": {"clean": 4.09, "with_it": 4.3}, "moment_of_the_cell_μB": 0.36, "largest_move_of_a_slab_atom_Å": 0.57, "wavenumbers_cm-1": "245i 121 169 393 445 503 529 570 788 1322 2984 3070", "structure_Å": "C1 0.00 0.00 1.91; H2 0.68 0.76 2.33; H3 -0.73 -0.32 2.66; O4 -1.42 1.73 1.27; Al(s) 0.24 -0.96 0.24; Al(s) -0.20 2.49 0.19; Al(s) -2.86 1.18 0.31"}}, "notes": ["No barrier was sought between the gas and its adsorbed state."], "run_times": ["a search for a fragment's poses with the learned potential PET-MAD (119 atoms): 282 s on 16 vCPUs (Intel Xeon).", "a search for a step's saddles with the learned potential PET-MAD (119 atoms): 1,484 s on 16 vCPUs (AMD EPYC).", "rev-vdW-DF2 search for a saddle and its ends in our DFT code, with the learned potential PET-MAD choosing the steps (119 atoms): 608 s on 16 vCPUs (AMD EPYC).", "rev-vdW-DF2 relaxation of a slab in our DFT code (115 atoms): 109 s on 16 vCPUs (Intel Xeon).", "rev-vdW-DF2 single point on a slab in our DFT code, with a search for lower electronic states, 3 runs (115 to 119 atoms): 61 to 2,305 s each on 16 vCPUs (Intel Xeon).", "r²SCAN+rVV10 single point on a slab in our DFT code, with a search for lower electronic states (115 atoms): 171 s on 16 vCPUs (AMD EPYC).", "optB88-vdW single point on a slab in our DFT code, with a search for lower electronic states (115 atoms): 266 s on 16 vCPUs (Intel Xeon).", "RPBE single point on a slab in our DFT code, with a search for lower electronic states (115 atoms): 43 s on 16 vCPUs (AMD EPYC).", "searches for saddles and their ends with a learned potential, and not DFT (119 atoms): 18 s on one shared H100.", "r²SCAN+rVV10 single point on a slab in our DFT code, with a search for lower electronic states (119 atoms): 602 s on 32 vCPUs (Intel Xeon).", "optB88-vdW single point on a slab in our DFT code, with a search for lower electronic states (119 atoms): 527 s on 32 vCPUs (Intel Xeon).", "RPBE single point on a slab in our DFT code, with a search for lower electronic states (119 atoms): 258 s on 32 vCPUs (AMD EPYC).", "rev-vdW-DF2 force constants of an adsorbate by finite differences in our DFT code (119 atoms): 2,186 s on 16 vCPUs (Intel Xeon)."]}